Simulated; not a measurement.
{"formula": "HfZrGe2O8", "space_group": "I-4m2", "property": "piezoelectric response", "method": {"name": "r²SCAN, from the Berry phases and stresses of strained cells, the Born charges and the vibrations at Γ, at 0 K", "program": "dft", "known_error": "In our tests of r²SCAN on three crystals like wurtzite, d₃₃ was 2 to 20% from the measured one, and a soft crystal's coefficients, or those whose electrons' and atoms' parts largely cancel, can be much further off."}, "notes": ["The coefficients are the independent ones of one domain, in Voigt's notation, with x along a and y in the plane of a and b. e is for a held strain, and d for a free crystal. Both change sign in the inverted crystal.", "The values leave out spin–orbit coupling.", "The remaining notes are on the crystal's structure and ground state.", "The gap in r²SCAN is typically 20 to 30% too narrow, by our tests."], "caution": "Some of these results are doubtful; see the notes after them.", "structure": {"cell": {"a": 6.692, "c": 6.266}, "sites": [["Hf", "2a", 0, 0, 0], ["Zr", "2c", 0, 0.5, 0.25], ["Ge", "2b", 0, 0, 0.5], ["Ge", "2d", 0, 0.5, 0.75], ["O", "8i", 0.1867, 0, 0.6937], ["O", "8i", 0.3117, 0, 0.0579]], "relaxed_in": "r²SCAN", "starting_structure": "a calculated one from the Alexandria database"}, "values": {"largest_longitudinal_e_C_per_m2": 0.03, "largest_longitudinal_d_pC_per_N": 0.2, "largest_shear_d_pC_per_N": 0.4, "size_of_hydrostatic_d_pC_per_N": 0.0, "largest_longitudinal_g_mV_m_per_N": 1.2, "largest_thickness_coupling_k2_percent": 0.0, "largest_shear_thickness_coupling_k2_percent": 0.0, "largest_clamped_film_e31f_C_per_m2": 0.05, "largest_harvesting_figure_GPa": 0.02, "e_C_per_m2": {"e15": 0.04, "e31": -0.01}, "d_pC_per_N": {"d15": 0.4, "d31": 0.0}, "elastic_constants_GPa": {"C11": 384, "C12": 83.5, "C13": 148, "C33": 455, "C44": 93.1, "C66": 41.4}}, "ground_state": {"method": "r²SCAN", "program": "dft", "energy_above_hull_meV_per_atom": 21, "magnetic_order": "none"}, "notes_on_the_results": {"notes": ["The longitudinal e is largest in size along (x, y, z) = (0.82, 0.00, 0.58), at +0.03 C/m². Of that, 0.00 comes from the electrons with the atoms held, and +0.03 from the atoms' shifts.", "A plate's most nearly longitudinal thickness vibration has a coupling k² of under 0.1%, however the plate is cut. A shear thickness vibration's k² is under 0.1% in any cut.", "In a film that its substrate holds in the plane, the transverse coefficient e₃₁,f, which is the charge on its faces for a stretch in the plane, is up to 0.05 C/m² in size, with the film's normal along (x, y, z) = (0.85, 0.00, 0.53). With that normal, e₃₁,f is −0.05 C/m² for a stretch along (x, y, z) = (−0.53, 0.00, 0.85), against 0.00 for one across that. Of the −0.05, +0.01 comes from the electrons with the atoms held, and −0.06 from the atoms' shifts, to which the vibration at 231 cm⁻¹ (34% O, 26% Ge, 23% Hf and 18% Zr, by kinetic energy) gives −0.19. The harvesting figure e₃₁,f²/ε is under 0.1 GPa.", "In size, the largest longitudinal d is 0.2 pC/N, along (x, y, z) = (0.82, 0.00, 0.58). The largest voltage coefficient g of a plate with electrodes on its faces, which is d over the free crystal's permittivity, both along its normal, is 1.2 mV m/N, along (x, y, z) = (0.81, 0.00, 0.59). The largest shear coefficient of any cut is 0.4 pC/N in size, with the field along a, and the shear in a plane that contains the field. The crystal isn't polar, so an equal pressure on all sides gives no polarisation.", "No total e here reaches 0.1 C/m², and two programs' values can differ by 0.02 C/m², so e and the figures that follow from it are rough."]}, "run_times": {"this_property": ["r²SCAN DFPT Γ-point phonons, permittivity and Born charges with their ground state (12 atoms, 4×4×4 k-mesh, further k-points of its own for the field's response): 21 s on 16 vCPUs (AMD EPYC).", "r²SCAN single point with Berry-phase polarisation, 5 runs (12 atoms, 5×5×5 k-mesh): 11 to 17 s each on 4 vCPUs (AMD EPYC), summing to 73 s.", "Together these used 10 vCPU-minutes."]}}